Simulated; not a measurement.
{"formula": "KHF2", "space_group": "R-3m", "property": "effective masses", "method": {"name": "r²SCAN without spin–orbit coupling or phonons, as the bare bands' conductivity masses, averaged over each edge's carriers at 300 K", "program": "The DFT code and BoltzTraP2 26.3.1", "known_error": "We have no test on bands as narrow as its holes', whose masses depend strongly on the functional, and whose real carriers often hop as small polarons, while in our tests the electrons' masses of 12 semiconductors were 8% off HSE06's."}, "notes": ["A carrier's mass is the harmonic mean over directions.", "The distance to the next band is the least at one k-point, among the states within 0.1 eV of the edge.", "Coordinates of k are in the reciprocal axes of the conventional cell.", "The remaining notes are on the crystal's structure and ground state.", "The gap of a halide in r²SCAN is typically 25 to 35% too narrow, by our tests."], "caution": "Some of these results are doubtful; see the notes after them.", "structure": {"cell": {"a": 4.056, "c": 14.327}, "sites": [["K", "3a", 0, 0, 0], ["H", "3b", 0, 0, 0.5], ["F", "6c", 0, 0, 0.4207]], "relaxed_in": "r²SCAN", "starting_structure": "a calculated one from the Alexandria database"}, "values": {"electron_mass_mₑ": 0.66, "electron_masses_by_direction_mₑ": {"in the ab plane": 0.67, "along c": 0.65}, "electron_density_of_states_mass_mₑ": 0.66, "effective_density_of_conduction_states_at_300_K_per_cm3": 1.3e+19, "conduction_bottom_at": "Γ", "distance_to_the_next_conduction_band_eV": 4.14, "hole_mass_mₑ": 8.4, "hole_masses_by_direction_mₑ": {"in the ab plane": 17, "along c": 4.2}, "hole_density_of_states_mass_mₑ": 19, "effective_density_of_valence_states_at_300_K_per_cm3": 2.1e+21, "valence_top_at": "zone-boundary point k = (0, 0, 1.5)", "distance_to_the_next_valence_band_eV": 0.0}, "ground_state": {"method": "r²SCAN", "program": "dft", "energy_above_hull_meV_per_atom": 20, "magnetic_order": "none"}, "notes_on_the_results": {"notes": ["Two bands meet at the valence top, to within 5 meV.", "HSE06 puts the valence top at Γ, so the holes' masses may differ from these.", "The remaining notes are on the crystal's structure and ground state.", "The crystal lies 20 meV per atom above another structure of this formula, a measured one (COD 1009029) in space group I4/mcm."]}, "run_times": {"this_property": ["r²SCAN single point with band energies, 5 runs (4 atoms, 196 k-points): from 6 s (bands at 80 k-points) to 10 s (bands at 320 k-points) on 4 vCPUs (Intel Xeon), summing to 38 s.", "BoltzTraP2, band interpolation and Boltzmann transport (4 atoms, 4 bands, 590 irreducible k-points): 9 s on 4 vCPUs (AMD EPYC).", "Together these used 3.1 vCPU-minutes."]}}